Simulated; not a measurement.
{"step": "MoO2Cl2* + H* → MoO2Cl* + HCl*", "face": "tetragonal MoSi₂(112)", "about": "Part of a network of reactions for the thermal atomic layer deposition of MoSi2 on itself. The slab was cut from the crystal at rev-vdW-DF2's lattice (a = 3.215, c = 7.867 Å), and is 8.3 Å thick, with its lowest 57% of atoms held and Si outermost. In rev-vdW-DF2 it had the lowest surface energy of 19 endings of 9 low-index faces that aren't polar, each in its smallest cell, at chemical potentials midway between those of the film's equilibria with its two neighbouring solids. In rev-vdW-DF2's tests of this slab with Cl, CO and an adatom, a finer k-mesh than the energies' moved an energy of adsorption by up to 0.02 eV (1.8%), a wider cell (where the site was the same) by 0.03 eV (2.3%), and more held layers by 0.09 eV (7.4%), where the percentages are of those energies' mean size. Its outer atoms shift off their symmetric places, in patterns that lie within 0.02 eV a cell of one another. The film is taken to be this form of the crystal, though it may grow in another, or be amorphous.", "method": "Plane-wave PAW DFT in our DFT code. rev-vdW-DF2 made the structures and vibrations, from starts that learned potentials proposed, and r²SCAN+rVV10, optB88-vdW and RPBE are single points on those structures. optB88-vdW is close kin to rev-vdW-DF2, so their agreement shows little, and RPBE has no dispersion, so it binds large fragments too weakly. A star marks what is adsorbed. Each fragment is alone in its cell on a clean face, where a film that grows is crowded and rough. Energies are electronic, with no zero-point energy unless they say so. The slab is Mo24Si60, with its lowest 48 atoms held, in a cell of 1.24 nm² by 25 Å, with a dipole correction. Its k-mesh is 2×2 shifted for structures and 3×3 for energies, which are extrapolated from a Gaussian smearing of 0.2 eV. Each energy had a search for lower electronic states. rev-vdW-DF2's also tested for a magnet, and the other methods have spin only where it found one. Wavenumbers are with the slab held still, so by the reduced mass the stretch of a bond to one of its atoms is too low, by up to about half where that atom is much the lighter. Reactants and products are each at their lowest found, and apart, from runs that aren't among those timed here. For a metal complex that any cycle doses, a whole silane, H2, O2, O3 and N2O, that is only among the forms in which it lands from the gas. Atoms count as bonded within 1.22 times the sum of their covalent radii plus 0.1 Å, and hollows of different stacking aren't told apart.", "search": "The learned potential PET-MAD began 18 scans and 40 guesses with the bonds half made, and refined the lowest, which it also tried at 24 other places. Another learned potential climbed from 32 copies of the lowest tops. DFT tried 2 of the lowest paths, and a lower one may exist. Moves between sites and conformers are taken to be faster than the step. One calculator jumped between all these structures, which is the likely cause of any warning on its trajectory's energy.", "known_errors": ["Against 15 barriers of small molecules on Ru, Rh, Ir and NiAl, derived from measurements (three are those of functionals that match molecular beams, one of them RPBE), the mean absolute error was 0.41 eV (46% of the mean size) in rev-vdW-DF2, 0.50 (55%) in r²SCAN+rVV10, 0.35 (39%) in optB88-vdW and 0.16 (18%) in RPBE. On average rev-vdW-DF2 put the 7 from the gas 0.56 eV (77%) too low, the 5 splittings on the surface 0.29 eV (31%) too low and the 3 recombinations 0.28 eV (22%) too high. In rev-vdW-DF2, 29 differences between them of over 0.2 eV (0.87 on average) were 58% off, and 86% had the right sign. So rev-vdW-DF2 missed our pass mark (0.2 eV and 25%, with differences under 50% off and 85% right in sign). RPBE met it. Trends between faces are barely tested. No measured case had a halogen, a precursor or a large ligand, or was on Mo or a silicide.", "In all 26 whole reactions that were checked against tabulated enthalpies (of metal halides, carbonyls and RuO₄), all four methods put the way from the gaseous precursor to the film too far uphill, by a mean 1.6 to 1.9 eV a molecule (47% to 57% of the mean size). Their spread doesn't show this error, and how it's shared among the steps is unknown.", "A random 162 steps were searched again on PET-MAD alone, about three times as hard and from another seed. In rev-vdW-DF2 its top was over 0.1 eV lower (about 14% of a typical barrier) in 24, and that much higher in 11. Only 10 of the lower ones were converged saddles that lead to the products, and those were at most 0.5 eV lower.", "As a test of the program alone, VASP made r²SCAN+rVV10 single points on the same structures for 1099 steps of smaller fragments without spin. Its barriers differed from our DFT code's by a mean 0.004 eV (0.6% of their mean size), and by at most 0.03."], "outcome": "On the lowest proposed path DFT couldn't converge this step's saddle, so the barrier is only an estimate, which may be too high or too low. The top is no stationary point: DFT relaxed it with its reacting coordinates held where PET-MAD's path was highest, and with springs on any other bond within the adsorbate that was about to part. ", "reaction_energy_eV": {"rev-vdW-DF2": 0.7, "r²SCAN+rVV10": 0.66, "optB88-vdW": 0.8, "RPBE": 0.39, "range": "0.41 eV, 64% of their mean size (0.14 eV without RPBE)", "signs": "agree"}, "in_rev-vdW-DF2": {"apart": {"MoO2Cl2*": "Mo to 1 Mo and 3 Si; O to 1 Si (×2)", "H*": "H to 1 Si", "MoO2Cl*": "Mo to 2 Mo and 5 Si; O to 1 Si (×2)", "HCl*": "no bond to the slab"}, "at_the_top": {"bonds_to_the_slab_Å": {"Mo1–Si(s)": [2.56, 2.56, 2.62, 2.73], "Mo1–Mo(s)": [3.09, 3.21], "Cl3–Si(s)": [2.2], "O4–Si(s)": [1.72], "O5–Si(s)": [1.68], "O5–Mo(s)": [2.24]}, "own_bonds_Å": {"Mo1–Cl2": 2.76, "Mo1–Cl3": 2.72, "Mo1–O4": 1.93, "Mo1–O5": 2.02, "Cl2–H6": 1.58}, "bader_charge_e": -2.42, "bader_charges_e": {"Mo1": 1.16, "Cl2": -0.43, "Cl3": -0.65, "O4": -1.26, "O5": -1.33, "H6": 0.1}, "work_function_eV": {"clean": 4.58, "with_it": 4.9}, "d_band_centre_of_the_bonded_atoms_when_clean_eV": -0.28, "largest_move_of_a_slab_atom_Å": 0.5, "wavenumbers_cm-1": "882i 70 77 91 118 140 144 182 203 214 268 340 427 462 478 608 629 668"}}, "doubts": ["Some of these results are doubtful; see the notes after them."], "notes_on_the_results": {"doubts": ["MoO2Cl* moves distant atoms of the slab by up to 0.41 Å, so its energy may include a change of the face itself."]}, "run_times": ["a search for a fragment's poses with the learned potential PET-MAD (89 atoms): 1,492 s on 16 vCPUs (AMD EPYC).", "a search for a step's saddles with the learned potential PET-MAD (90 atoms): 2,571 s on 16 vCPUs (AMD EPYC).", "rev-vdW-DF2 search for a saddle and its ends in our DFT code, with the learned potential PET-MAD choosing the steps (90 atoms): 3,459 s on 16 vCPUs (AMD EPYC).", "rev-vdW-DF2 relaxation of a slab in our DFT code (84 atoms): 23 s on 16 vCPUs (AMD EPYC).", "rev-vdW-DF2 single point on a slab in our DFT code, with a search for lower electronic states, 3 runs (84 to 90 atoms): 16 to 267 s each on 16 vCPUs (AMD EPYC).", "r²SCAN+rVV10 single point on a slab in our DFT code, with a search for lower electronic states, 2 runs (84 to 90 atoms): 92 to 155 s each on 16 vCPUs (AMD EPYC).", "optB88-vdW single point on a slab in our DFT code, with a search for lower electronic states, 2 runs (84 to 90 atoms): 29 to 41 s each on 16 vCPUs (AMD EPYC).", "RPBE single point on a slab in our DFT code, with a search for lower electronic states, 2 runs (84 to 90 atoms): 41 to 43 s each on 16 vCPUs (AMD EPYC).", "searches for saddles and their ends with a learned potential, and not DFT (90 atoms): 17 s on one shared H100.", "rev-vdW-DF2 force constants of an adsorbate by finite differences in our DFT code (90 atoms): 1,126 s on 16 vCPUs (AMD EPYC)."]}